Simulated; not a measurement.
{"formula": "Na2Cr2US6", "space_group": "C2/m", "property": "refractive index and optical absorption", "method": {"name": "r²SCAN by independent particles, moved to HSE06's gap, without excitons, local fields, phonons or spin–orbit coupling", "program": "dft", "known_error": "We have no test on magnets, and in our tests on 54 other crystals with direct gaps over 1.2 eV, it missed the refractive index measured below the gap by 3% on average."}, "notes": ["Spin–orbit coupling, which is left out, splits a partly filled f shell, and may change the gap and this spectrum markedly.", "HSE06 can open a false gap in a magnetic chalcogenide, pnictide or intermetallic compound of V, Cr, Fe, Co or Ni that is really a metal, or make a real gap far too wide: in one of our tests three times the measured one.", "The onsets share the error of HSE06's gap. We have no test on such magnets, and in our tests on four magnetic dioxides of actinides HSE06 missed the measured gap by 0.3 eV on average.", "Coordinates of k are in the reciprocal axes of the conventional cell.", "The remaining notes are on the crystal's structure and ground state.", "A partly filled 5f shell has several states in r²SCAN, and a calculation can end in one that is up to 0.1 eV per atom above the lowest, with another gap and another ranking of the magnetic orders.", "The ground state's moments on uranium are the spins alone, without the orbital moments that spin–orbit coupling brings. The real moments on uranium, and their order, may be quite different, or they may vanish.", "r²SCAN puts the filled 5f levels of uranium too high and the empty ones too low, so the real gap may be much wider than r²SCAN's.", "The ground state's two gaps alone don't show whether spin–orbit coupling has inverted the bands.", "r²SCAN can choose the wrong magnetic order, or give one to a crystal that really has none."], "caution": "Some of these results are doubtful; see the notes after them.", "structure": {"cell": {"a": 6.244, "b": 11.103, "c": 7.03, "beta": 107.1}, "sites": [["Na", "4g", 0, 0.1622, 0], ["Cr", "4h", 0, 0.3333, 0.5], ["U", "2c", 0, 0, 0.5], ["S", "4i", 0.293, 0, 0.2905], ["S", "8j", 0.2447, 0.1822, 0.7064]], "relaxed_in": "r²SCAN", "starting_structure": "a calculated one from the Alexandria database"}, "values": {"refractive_index_at_long_wavelengths": 2.45, "electronic_permittivity": 5.99, "refractive_index_at_589_nm": 2.67, "refractive_index_at_589_nm_by_polarisation": {"perpendicular to the ab plane": 2.28, "along b": 2.75, "along a": 2.93}, "birefringence_at_long_wavelengths": 0.359, "birefringence_at_589_nm": 0.654, "abbe_number": null, "onset_of_direct_absorption_at_1_per_μm_eV": 1.85, "onset_above_band_gap_eV": 0.09, "onset_of_direct_absorption_at_10_per_μm_eV": 2.8, "direct_absorption_at_589_nm_per_μm": 2.6, "efficiency_of_an_ideal_solar_cell_0.5_μm_thick_by_direct_absorption_percent": 23.6}, "ground_state": {"method": "r²SCAN", "program": "dft", "energy_above_hull_meV_per_atom": 21, "magnetic_order": "ferromagnetic", "kind_of_order_is_decided_in_this_method": false}, "notes_on_the_results": {"notes": ["Every transition is moved up by 1.50 eV, which makes the least direct gap 1.78 eV, as in HSE06. The band gap in HSE06 is 1.75 eV, and without phonons nothing is absorbed between the two.", "The transition across r²SCAN's least direct gap, at a point near k = (0.59, 0, −0.17), is weak: its Kane energy 2|p|²/m is 0.01 eV, as a mean over polarisations. The first transition at that point whose mean Kane energy is 1 eV or more lies 2.68 eV higher.", "Some polarisation reaches 1 per μm at 1.79 eV, and at 1.96 eV all of them do, a spread of 0.18 eV. The first polarisation lies along b and the last at 31° from a, 90° apart.", "Up to 9 eV, the mean ε₂, smoothed by 0.1 eV, has peaks of 3.1 at 2.9 eV, 7.9 at 4.8 eV and 6.8 at 6.1 eV.", "Light of 589 nm lies above the direct gap, so the index there is the real part of a complex one, which we haven't tested and which can change fast with the wavelength. The mean index rises by 0.1497 from 656 to 486 nm, for an Abbe number of 11.1, which doesn't count, since the crystal absorbs at or near those wavelengths.", "Sunlight (AM1.5G) offers 21.0 mA/cm² above the band gap of 1.75 eV, of which a film 500 nm thick on a mirror, with no reflection at its front, absorbs 17.7. With only the radiative loss of a perfect absorber with that gap, a film's efficiency would be 23.6%. That is as uncertain as the absorption near the edge.", "The shift exceeds the gap that it corrects, so the strength of the absorption near the edge is uncertain. Where that absorption is strong, the index is uncertain too, even at long wavelengths. In a magnet one shift for all transitions is crude, and those within an ion's own shell, which colour many such crystals, are missing. With uranium, spin–orbit coupling could lower the edge by anything from almost nothing to about 1.2 eV, and no value from this spectrum is corrected for that. If p, d or f levels of uranium form a band edge, spin–orbit coupling mixes them, which can brighten a weak or forbidden transition, though not one that parity forbids, and can shrink the spread between polarisations. r²SCAN misplaces the f levels of uranium, so the transitions from or to them are unreliable.", "The remaining notes are on the crystal's structure and ground state.", "The magnetic order is undecided, since the lowest states are too close to rank with confidence.", "The gap depends on the order: in r²SCAN and on the same k-points, another state, with opposed spins and no net moment, has a gap that is 0.07 eV wider."]}, "run_times": {"this_property": ["HSE06 single point with band energies, 2 runs (11 atoms, 36 k-points, bands at 7 k-points, spin-polarised): 3.0 to 17 min each on 16 vCPUs (AMD EPYC).", "PBEsol+U single point, 3 runs (11 atoms, 18 k-points, spin-polarised): 12 to 45 s each on 4 vCPUs (Intel Xeon), summing to 94 s.", "PBEsol+U search for the lowest filling of the orbitals (11 atoms, 18 k-points, spin-polarised, light settings): 2.0 min on 4 vCPUs (Intel Xeon).", "r²SCAN single point with independent-particle optics, 2 runs (11 atoms, 192 k-points, spin-polarised): 68 s (1 k-point for the optics, 36 empty bands) and 8.6 min (67 empty bands, k·p interpolation between the k-points) on 16 vCPUs (Intel Xeon).", "Together these used 8.2 vCPU-hours."]}}